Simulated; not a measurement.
{"formula": "Yb5Sn3", "space_group": "I4/mcm", "property": "magnetic ground state among collinear orders", "method": {"name": "r²SCAN", "program": "dft", "known_error": "On compounds of Ce, Yb and the actinides in our tests, it told rightly whether a magnet has a net moment or is an antiferromagnet in 29 of 41, and gave moments to 30 of 43 that have no magnetic order. Its competing phases and elements may have used any of our builds. Put on one zero, their energies agreed within 0.13 meV per atom in nine of ten, but about one magnetic run in fifty ended in another state."}, "notes": ["The moments are spins alone, and a site's is that within a sphere whose radius is about 0.4 of its atom's shortest bond.", "A label such as Yb1 counts that element's sites, in the structure's order.", "The values with spin–orbit coupling rest on a further run, with no atom moved and the spins started along c. All the others leave it out.", "r²SCAN binds trivalent Yb too weakly, by about 0.6 eV for each Yb atom beyond its usual error, and divalent YbCl₂ by 0.4, in our tests against measurement. It also puts Yb's filled 4f levels too high, which narrows the gap of a compound of divalent Yb or closes it."], "caution": "Some of these results are doubtful; see the notes after them.", "values": {"magnetic_order": "ferrimagnetic", "kind_of_order_is_decided_in_this_method": false, "net_moment_μB_per_formula_unit": 0.13, "magnetisation_T": 0.006, "site_moments_μB": {"Yb1": 0.2, "Yb2": 0.11}, "spin_polarisation_at_fermi_level_percent": -87, "with_spin_orbit": {"sizes_of_spin_moments_μB": {"Yb": 0.09}, "net_spin_moment_μB_per_formula_unit": 0.08}, "without_it_on_the_same_k_points": {"sizes_of_spin_moments_μB": {"Yb": 0.13}, "net_spin_moment_μB_per_formula_unit": 0.14}, "list_of_orders": [{"order": "spins opposed in half of the Yb1–Yb2 pairs at 3.69 Å, half of the Yb1–Yb1 pairs at 5.66 Å and half at 7.38 Å", "energy_meV_per_magnetic_atom": -0.7}, {"order": "parallel spins on Yb1", "energy_meV_per_magnetic_atom": 0}, {"order": "spins opposed in half of the Yb1–Yb2 pairs at 3.69 Å, all of the Yb1–Yb1 pairs at 5.66 Å and all at 7.38 Å", "energy_meV_per_magnetic_atom": 0.7}]}, "structure": {"cell": {"a": 7.998, "c": 14.762}, "sites": [["Yb", "4c", 0, 0, 0], ["Yb", "16l", 0.1688, 0.6688, 0.148], ["Sn", "4a", 0, 0, 0.25], ["Sn", "8h", 0.3714, 0.8714, 0]], "relaxed_in": "r²SCAN", "starting_structure": "a calculated one from the Materials Project"}, "ground_state": {"method": "r²SCAN", "program": "dft", "energy_above_hull_meV_per_atom": 11}, "notes_on_the_results": {"notes": ["By their coarse meshes of k-points, the list's energies can be several meV off.", "The polarisation is averaged over about 0.1 eV, and is negative since it favours the minority spin.", "One structure of this formula that might lie lower, Yb₅Sn₃ (from the Materials Project, space group P6_3/mcm, with 16 atoms in its primitive cell), went uncalculated, so the energy above the hull may be too low.", "The magnetic order is undecided, since the lowest states are too close to rank with confidence. The values are for one of them. The sites' moments are largely cancelled by an opposed spin that is spread over the other atoms and between them. DFT often gives a metal weak moments that the real one lacks, so this one's may not be real.", "This is the lowest state found from eight collinear starts. The list's distances and energies, per Yb, are from rougher runs with fewer k-points, on the structure relaxed from parallel spins. With the full k-points, and relaxed only where that promised a gain, the best other state whose large spins aren't parallel (spins opposed in half of the Yb1–Yb2 pairs at 3.69 Å, all of Yb1–Yb1 at 5.66 Å and all at 7.38 Å) lies 0.7 meV per Yb higher. The list leaves out further states, from +0.7 up.", "Spin–orbit coupling takes the ground state's density of states at the Fermi level from 1.71 to 5.76 per eV per atom. So large a change may come from a sharp peak, and is then unreliable."]}}